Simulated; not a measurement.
{"formula": "Hf2TiNi2Pd2As4", "space_group": "Pm", "property": "Bader charges", "method": {"name": "r²SCAN, with Bader's analysis of the density", "program": "our DFT code", "known_error": "In our tests on over 100 crystals, our DFT code's and VASP's mean charges of an element differed by 0.01 e in the median, and by about 0.3 e at most, in perchlorates, where our DFT code's match a calculation with all the electrons."}, "notes": ["Sites are numbered by element in the order of the structure's list, and are given only where an element's atoms differ by 0.05 e or more.", "A Bader charge is not an oxidation state: in a salt it's usually smaller, and in an alloy it also counts how the atoms share the space.", "Our own script averages the atoms' charges, and gives any maximum of the density on a bond between two like atoms of a non-metal or metalloid to those atoms.", "Electrons between the atoms, as in an electride, count as an atom's unless the density has a maximum there.", "The values leave out spin–orbit coupling."], "values": {"mean_charges_e": {"Hf": 1.69, "Ti": 1.45, "Ni": -0.16, "Pd": -0.48, "As": -0.89}, "charges_of_unlike_sites_e": {"Hf1": 1.66, "Hf2": 1.73, "Ni1": -0.13, "Ni2": -0.19, "Pd1": -0.42, "Pd2": -0.55, "As1": -0.63, "As2": -0.87, "As3": -1.12, "As4": -0.93}, "mean_basin_volumes_Å3": {"Hf": 13.5, "Ti": 10.3, "Ni": 13.1, "Pd": 17.5, "As": 20.3}}, "structure": {"cell": {"a": 6.36, "b": 3.784, "c": 7.47, "beta": 91.65}, "sites": [["Hf", "1a", 0, 0, 0], ["Hf", "1b", 0.0731, 0.5, 0.3702], ["Ti", "1a", 0.5013, 0, 0.8689], ["Ni", "1a", 0.3919, 0, 0.2426], ["Ni", "1b", 0.6819, 0.5, 0.1249], ["Pd", "1a", 0.8991, 0, 0.6174], ["Pd", "1b", 0.1838, 0.5, 0.7461], ["As", "1a", 0.3319, 0, 0.5524], ["As", "1a", 0.7657, 0, 0.3], ["As", "1b", 0.308, 0.5, 0.0687], ["As", "1b", 0.7613, 0.5, 0.8138]], "relaxed_in": "r²SCAN", "starting_structure": "a calculated one from the Open Quantum Materials Database"}, "ground_state": {"method": "r²SCAN", "program": "our DFT code", "energy_above_hull_meV_per_atom": 13, "magnetic_order": "none"}, "run_times": {"this_property": ["Our DFT code, r²SCAN single point with Bader charges (11 atoms, 480 k-points): 42 s on 16 vCPUs (AMD EPYC)."]}}